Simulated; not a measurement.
{"formula": "Li2CdGeS4", "space_group": "Pmn2_1", "property": "relaxed structure and ground state", "method": {"name": "r²SCAN", "program": "VASP 6.6.1", "in_general": "The crystal is relaxed with density functional theory in VASP, a plane-wave PAW code, using r²SCAN, a meta-GGA functional, with spin. DFT starts from a learned potential's guess (PET-MAD or PET-OMat) where that lies near the starting structure, and from the starting structure too where the guess goes far. A few collinear magnetic orders are tried wherever a moment survives, and the relaxation keeps the starting symmetry unless such an order lowers it. All this is at 0 K, for perfectly ordered crystals, without zero-point energy, spin–orbit coupling, a Hubbard U or long-range dispersion forces. VASP gives the energies, forces and stresses, and our own optimiser moves the atoms and the cell, with the stress corrected for the finite cutoff."}, "values": {"volume_Å3_per_atom": 21.32, "density_g_per_cm3": 3.19, "formation_energy_eV_per_atom": -1.005, "cohesive_energy_eV_per_atom": 3.48, "band_gap_eV": 2.81, "least_direct_gap_eV": 2.81, "magnetic_order": "none"}, "structure": {"cell": {"a": 7.78, "b": 6.847, "c": 6.404}, "sites": [["Li", "4b", 0.2467, 0.1704, 0], ["Cd", "2a", 0, 0.3506, 0.4998], ["Ge", "2a", 0, 0.6736, 1.0018], ["S", "2a", 0, 0.364, 0.8989], ["S", "2a", 0, 0.6921, 0.3483], ["S", "4b", 0.2289, 0.8319, 0.8799]], "relaxed_in": "r²SCAN", "starting_structure": "a measured one from the Crystallography Open Database", "before_relaxation": {"space_group": "Pmn2_1", "cell": {"a": 7.737, "b": 6.85, "c": 6.369}, "sites": [["Li", "4b", 0.2454, 0.1689, 0], ["Cd", "2a", 0, 0.3525, 0.4947], ["Ge", "2a", 0, 0.6739, 0.9981], ["S", "2a", 0, 0.3659, 0.8947], ["S", "2a", 0, 0.6928, 0.3441], ["S", "4b", 0.2293, 0.8313, 0.8768]]}}, "measured": ["Measured at an unlisted temperature: a = 7.737 Å, b = 6.850 Å and c = 6.369 Å (Lekse et al., Inorganic Chemistry, 2009; COD 4302973). The relaxed volume is 1.1% larger. In the measured cell, the relaxed fractional coordinates put every atom within 0.03 Å of its measured place."], "notes_on_the_results": {"notes": ["Relaxed Li₂CdGeS₄: space group Pmn2_1, 16 atoms in the primitive cell, 21.32 Å³ per atom, 3.19 g/cm³", "Neighbours: Li has 4 S at 2.39 to 2.45 Å [LiS₄ tetrahedron]. Cd has 4 S (1 at 2.53, 1 at 2.56 and 2 at 2.57 Å) [CdS₄ tetrahedron]. Ge has 4 S (2 at 2.22 and 2 at 2.23 Å) [GeS₄ tetrahedron]. S1 has 1 Ge at 2.22 Å, 2 Li at 2.42 Å and 1 Cd at 2.56 Å. S2 has 1 Ge at 2.22 Å, 2 Li at 2.39 Å and 1 Cd at 2.53 Å. S3 has 1 Ge at 2.23 Å, 2 Li at 2.44 and 2.45 Å and 1 Cd at 2.57 Å. The shortest Li–Cd distance is 3.83 Å, Li–Li 3.84 Å, Cd–Ge 3.88 Å and Li–Ge 3.90 Å.", "Formation energy: −1.005 eV per atom, from bcc Li (space group Im-3m), hcp Cd (space group P6_3/mmc), Ge (space group Fd-3m) and orthorhombic S₈ (space group Fddd).", "Magnetism: no moments survive from a start with parallel spins.", "Band gap (r²SCAN): 2.81 eV, direct, at Γ."]}, "run_times": {"this_calculation": ["VASP, r²SCAN single point (16 atoms, 3×3×3 k-mesh, spin-polarised, light settings): 5.7 min on 4 vCPUs (AMD EPYC).", "VASP, r²SCAN single point (16 atoms, 72 k-points): 2.4 min on 16 vCPUs (AMD EPYC).", "The learned potential PET-OMat, finite-difference Hessian to precondition DFT's relaxation (16 atoms): 12 s on 4 vCPUs (Intel Xeon).", "VASP, r²SCAN relaxation (16 atoms, 3×3×3 k-mesh, 3 steps): 3.4 min on 16 vCPUs (AMD EPYC).", "VASP, r²SCAN single point with band energies (16 atoms, 36 k-points, bands at 59 k-points): 4.8 min on 16 vCPUs (AMD EPYC).", "Together these used 3.2 vCPU-hours."]}}